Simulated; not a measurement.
{"formula": "Ca2LaIrO6", "space_group": "P2_1/c", "property": "Mössbauer parameters", "of": {"nucleus": "193Ir"}, "method": {"name": "r²SCAN", "program": "dft", "known_error": "These runs use the DFT code's usual PAW data, as the ground state did."}, "notes": ["The hyperfine field rests on the calculated magnetic order, leaves out its orbital and dipolar parts, which can be as large, and isn't given as a value. It has hardly been tested at this nucleus, and may be several times off.", "Spin–orbit coupling is left out, which can move the gradients at and beside Ir. In our tests it moved some heavy elements' by next to nothing, and Bi's in Bi₂Se₃ by over half.", "The gradients are those of the magnetic state, whose order, uneven filling of the orbitals or slight distortion can give a site a gradient or an asymmetry that the structure's symmetry forbids.", "The gradient at Ir depends on how its open d shell is filled, which spin–orbit coupling, left out here, can change. In our tests on four salts of Fe with nearly degenerate d orbitals, the splittings were mostly 1.6 to 3 times too large.", "The remaining notes are on the crystal's structure and ground state.", "Without a U, r²SCAN can turn an insulating oxide or halide with moments into a metal.", "The magnetic orders were compared without spin–orbit coupling, which is strong on Ir, and can change which is lowest.", "r²SCAN can give a metal moments that are too large, or that the real one lacks, and can choose the wrong order."], "caution": "The crystal's structure or ground state is in some doubt; see the notes after the results.", "structure": {"cell": {"a": 5.61, "b": 5.961, "c": 9.981, "beta": 124.8}, "sites": [["Ca", "4e", 0.244, 0.0519, 0.734], ["La", "2a", 0, 0, 0], ["Ir", "2d", 0.5, 0, 0.5], ["O", "4e", 0.1555, 0.0734, 0.2744], ["O", "4e", 0.2512, 0.6706, 0.0464], ["O", "4e", 0.4236, 0.2303, 0.0788]], "relaxed_in": "r²SCAN", "starting_structure": "a calculated one from the Open Quantum Materials Database"}, "values": {"sites": {"Ir": {"isomer_shift_mm_per_s": -0.12, "quadrupole_splitting_mm_per_s": 4.01, "Vzz_1e21_V_per_m2": 25.9, "asymmetry": 0.16, "Vzz_axis": "towards a neighbouring O", "contact_hyperfine_field_T": null}}}, "ground_state": {"method": "r²SCAN", "program": "dft", "energy_above_hull_meV_per_atom": 91, "magnetic_order": "ferromagnetic", "kind_of_order_is_decided_in_this_method": false}, "notes_on_the_results": {"notes": ["The parameters are for atoms at rest. Velocities are for the γ ray of 73 keV. The splitting has the sign of eQVzz, for the ground level's tabulated quadrupole moment Q of +751 mb (Stone, IAEA, INDC(NDS)-0833, 2021).", "At Ir the calculation gives a contact hyperfine field of −65.1 T, counted as positive along the crystal's net spin moment.", "By Löwdin's projections in the DFT code, Ir's d orbitals hold 6.73 electrons, and dxy + dx²−y² − (dxz + dyz)/2 − dz² is +0.47, with z along the axis of Vzz. These counts move charge from anions to cations, so they compare only between sites with like neighbours, and to about 0.03 electron. A positive imbalance makes Vzz more positive, but uneven p orbitals, which aren't counted, often outweigh it.", "The isomer shift is against Ir metal, from the density at the nucleus by a straight line that is fitted to the measured shifts of 7 sites. So few sites make the known error itself unsure, and five of them are complex ions, which we calculated in salts of our own choice.", "The remaining notes are on the crystal's structure and ground state.", "The magnetic order is undecided, since the lowest states are too close to rank with confidence.", "The gap depends on the order: in r²SCAN and on the same k-points, another state, with opposed spins and no net moment, has a gap of 0.41 eV.", "By the formula's charges, its Ir has four 5d electrons, and in an octahedron spin–orbit coupling usually leaves such an ion with no moment (J = 0). So the real crystal may well have no moments on Ir, and no order of them. In our tests K₂OsBr₆ and Ba₂YIrO₆ kept their moments even with the coupling, though both are really non-magnetic (Warzanowski et al., doi:10.1103/PhysRevB.108.125120, 2023; and Hammerath et al., arXiv:1707.06027, 2017)."]}, "run_times": {"this_property": ["r²SCAN single point with electric field gradients (20 atoms, 672 k-points, spin-polarised): 91 s on 16 vCPUs (Intel Xeon).", "r²SCAN single point with electric field gradients on a coarser k-mesh as a check (20 atoms, 336 k-points, spin-polarised): 33 s on 16 vCPUs (Intel Xeon).", "r²SCAN single point (20 atoms, 384 k-points, spin-polarised): 1.8 min on 16 vCPUs (Intel Xeon).", "Together these used 61 vCPU-minutes."]}}